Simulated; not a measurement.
{"formula": "Ag2CdCl6", "space_group": "P2_1/c", "property": "orbital make-up of the electronic states", "method": {"name": "r²SCAN+rVV10, with Löwdin's projections of the states", "program": "our DFT code", "known_error": "In our tests on 61 crystals, our DFT code and VASP agreed within 0.05 eV on a centre and 1 point on a share nine times in ten, but another choice of orbitals often changes a share by 10 to 60% of itself, and typically moves a centre by 0.1 eV, or by 0.3 for an early metal's d and 0.7 for a metal's p."}, "notes": ["Our DFT code projects the states on free atoms' orbitals, made orthogonal by Löwdin's method, and our own script averages over energy, so counts and shares are approximate.", "A shell's centre is the mean energy of the middle 80% of its filled states, over all its element's atoms, and its marks are the means around their 10% and 90% points. Its count includes its share of the bonds, so a formally empty shell has one too.", "In our tests against measurement (in arXiv:1505.05245 and arXiv:2007.11150), r²SCAN put the d states of Zn and Cd 1.6 to 3.2 eV too high.", "Energies are from the valence-band top, and states are counted down to −12 eV, or −17 for Cd 4d and Cl 3p. A shell may have gaps between its marks, so its centre is a mean and needn't be a level. Weight in a distant band can pull a mark far out, and the centre too.", "The shares of the highest filled and the lowest empty state are means over any states that are degenerate with them. Those within 0.3 eV can differ, since a flatter band nearby can outweigh that state.", "The rest of the states lies in shells that aren't named, such as most elements' outer s, or in no orbital, as between the atoms. Most metals' empty p shells aren't projected on, so their neighbours' counts and shares take in part of that weight.", "The remaining notes are on the crystal's structure and ground state.", "r²SCAN+rVV10 can choose the wrong magnetic order, or give one to a crystal that really has none."], "caution": "The crystal's structure or ground state is in some doubt; see the notes after the results.", "structure": {"cell": {"a": 6.473, "b": 5.858, "c": 12.566, "beta": 115.44}, "sites": [["Ag", "4e", 0.33, 0.0026, 0.8272], ["Cd", "2a", 0, 0, 0], ["Cl", "4e", 0.0351, 0.251, 0.3408], ["Cl", "4e", 0.3128, 0.7447, 0.4834], ["Cl", "4e", 0.3613, 0.2431, 0.1766]], "relaxed_in": "r²SCAN+rVV10", "starting_structure": "a calculated one from the Alexandria database"}, "values": {"filled_shells": {"Ag 4d": {"electrons_per_atom": 9.5, "centre_eV": -3.24, "lower_mark_eV": -4.7, "upper_mark_eV": -1.2}, "Cd 4d": {"electrons_per_atom": 10.0, "centre_eV": -7.21, "lower_mark_eV": -7.3, "upper_mark_eV": -6.6}, "Cl 3p": {"electrons_per_atom": 5.5, "centre_eV": -2.31, "lower_mark_eV": -4.6, "upper_mark_eV": -0.7}}, "shares_within_0.3_eV_of_the_valence_band_top_percent": {"Cl 3p": 67, "Ag 4d": 30, "the rest": 2}, "shares_within_0.3_eV_of_the_conduction_band_bottom_percent": {"Cl 3p": 63, "Ag 4d": 35, "the rest": 2}, "shares_of_the_highest_filled_state_percent": {"Cl 3p": 66, "Ag 4d": 31, "the rest": 2}, "shares_of_the_lowest_empty_state_percent": {"Cl 3p": 61, "Ag 4d": 36, "the rest": 3}}, "ground_state": {"method": "r²SCAN+rVV10", "program": "our DFT code", "energy_above_hull_meV_per_atom": 24, "magnetic_order": "antiferromagnetic"}, "notes_on_the_results": {"notes": ["The remaining notes are on the crystal's structure and ground state.", "In r²SCAN+rVV10, a gap as narrow as this crystal's is often half the real one, or less."]}, "run_times": {"this_property": ["Our DFT code, r²SCAN+rVV10 single point with density of states (36 atoms, 45 k-points, 250-point k-mesh for the density of states, spin-polarised): 7.8 min on 16 vCPUs (Intel Xeon)."]}}